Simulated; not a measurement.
{"formula": "Be2SnSiP4", "space_group": "I-4", "property": "piezoelectric response", "method": {"name": "r²SCAN, from the Berry phases and stresses of strained cells, the Born charges and the vibrations at Γ, at 0 K", "program": "dft", "known_error": "In our tests of r²SCAN on three crystals like wurtzite, d₃₃ was 2 to 20% from the measured one, and a soft crystal's coefficients, or those whose electrons' and atoms' parts largely cancel, can be much further off."}, "notes": ["The coefficients are the independent ones of one domain, in Voigt's notation, with x along a and y in the plane of a and b. e is for a held strain, and d for a free crystal.", "The values leave out spin–orbit coupling.", "The remaining notes are on the crystal's structure and ground state.", "The gap in r²SCAN is typically 20 to 30% too narrow, by our tests."], "caution": "Some of these results are doubtful; see the notes after them.", "values": {"largest_longitudinal_e_C_per_m2": 0.1, "largest_longitudinal_d_pC_per_N": 0.7, "largest_shear_d_pC_per_N": 1.2, "size_of_hydrostatic_d_pC_per_N": 0.0, "largest_longitudinal_g_mV_m_per_N": 6.8, "largest_thickness_coupling_k2_percent": 0.1, "largest_shear_thickness_coupling_k2_percent": 0.1, "largest_clamped_film_e31f_C_per_m2": 0.1, "largest_harvesting_figure_GPa": 0.1, "e_C_per_m2": {"e14": -0.09, "e15": -0.03, "e31": -0.04, "e36": -0.05}, "d_pC_per_N": {"d14": -1.2, "d15": -0.3, "d31": -0.4, "d36": -0.7}, "elastic_constants_GPa": {"C11": 152, "C12": 56.2, "C13": 56.8, "C33": 151, "C44": 76.7, "C66": 77.5, "C16": 0.5}}, "structure": {"cell": {"a": 5.262, "c": 10.539}, "sites": [["Be", "2a", 0, 0, 0], ["Be", "2c", 0, 0.5, 0.25], ["Sn", "2b", 0, 0, 0.5], ["Si", "2d", 0, 0.5, 0.75], ["P", "8g", 0.2187, 0.2283, 0.1327]], "relaxed_in": "r²SCAN", "starting_structure": "a calculated one from the Open Quantum Materials Database"}, "ground_state": {"method": "r²SCAN", "program": "dft", "energy_above_hull_meV_per_atom": 18, "magnetic_order": "none"}, "notes_on_the_results": {"notes": ["The longitudinal e is largest in size along (x, y, z) = (0.67, 0.46, 0.58), at −0.10 C/m². Of that, −0.63 comes from the electrons with the atoms held, and +0.53 from the atoms' shifts.", "A plate's most nearly longitudinal thickness vibration has a coupling k² of up to 0.1%, with the plate's normal along (x, y, z) = (0.69, 0.45, 0.57). Along it, the static permittivity with the cell held is 11.0, and the stiffness against stretching is 189 GPa. A shear thickness vibration's k² is up to 0.1%, with the normal along (x, y, z) = (0.79, 0.61, 0.00). Its motion is along (x, y, z) = (0.00, 0.00, 1.00), with an e of 0.10 C/m² in size and a stiffness at zero field of 76.7 GPa. The static permittivity along that normal is 11.0.", "In a film that its substrate holds in the plane, the transverse coefficient e₃₁,f, which is the charge on its faces for a stretch in the plane, is up to 0.10 C/m² in size, with the film's normal along (x, y, z) = (0.98, 0.00, 0.20). With that normal, e₃₁,f is +0.10 C/m² for a stretch along (x, y, z) = (0.14, 0.71, −0.69), against −0.07 for one across that. Of the +0.10, +0.52 comes from the electrons with the atoms held, and −0.42 from the atoms' shifts. The harvesting figure e₃₁,f²/ε is up to 0.1 GPa, with the normal along (x, y, z) = (0.98, 0.00, 0.20), where the film's relative permittivity is 11.0.", "In size, the largest longitudinal d is 0.7 pC/N, along (x, y, z) = (0.69, 0.43, 0.58). The largest voltage coefficient g of a plate with electrodes on its faces, which is d over the free crystal's permittivity, both along its normal, is 6.8 mV m/N, along (x, y, z) = (0.69, 0.43, 0.58). The largest shear coefficient of any cut is 1.2 pC/N in size, with the field along (x, y, z) = (0.13, 0.99, 0.00), and the shear in the plane normal to the field. The crystal isn't polar, so an equal pressure on all sides gives no polarisation.", "The electrons' and the atoms' parts largely cancel, so e and the figures that follow from it are rough."]}, "run_times": {"this_property": ["r²SCAN DFPT Γ-point phonons, permittivity and Born charges with their ground state (8 atoms, 5×5×5 k-mesh, 7×7×7 k-mesh for the density and further k-points of its own for the field's response): 35 s on 16 vCPUs (AMD EPYC).", "r²SCAN single point with Berry-phase polarisation, 3 runs (8 atoms, 7×7×7 k-mesh): 20 to 31 s each on 4 vCPUs (AMD EPYC), summing to 79 s.", "r²SCAN single point with Berry-phase polarisation, 2 runs (8 atoms, 7×7×7 k-mesh): 12 to 29 s each on 16 vCPUs.", "Together these used 26 vCPU-minutes."]}}